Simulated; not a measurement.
{"series": "Be in the voids of amorphous compounds that are half Ta", "what_changes": "the other half", "about": "These values are gathered from the members' own records, and the series may have further members that aren't given here. A pair of members is compared in the methods that have both. The methods disagree on it if two put it in opposite orders, each by more than any stated margin, and it's otherwise too close to tell if one is within that margin. Signs are counted likewise. A percentage is null where the mean size is within the margin. Agreement between methods doesn't show that they're right.", "quantities": [{"quantity": "the mean solution energy of an extra atom that was put into a void, against its element, in eV", "methods_and_checks": ["Plane-wave PAW DFT, on paths that a learned potential proposed, in cells of 100 to 120 atoms that learned potentials quenched. The other methods are single points on them, and PBEsol's and RPBE's are scaled to their own volumes. This missed its check. It rests on three loose measurements of Cu's activation energy, with a mark of 25% on average. The last probably includes the energy of solution, and our mean top over the element is 58% under it. We found no value that we could use for amorphous Ta–N, Ta–Si–N, Ti–Si–N, W–N or a carbide. In 32 scored cases in metallic glasses the same barrier was on average 53% off, and too low in all. So these single hops' barriers and rates shouldn't be taken for those of long-range diffusion. No solution energy was checked. Sites differ, so in nitrides and carbides a case's mean solution energy has a standard error of about 0.24 eV (34% of its typical size), and its mean barrier one of 0.23 eV (18%). In other hosts those are 0.16 eV (26%) and 0.18 eV (16%)."], "members": [{"member": "amorphous TaC", "note": "Its record has doubts on 2 of 6 places.", "r²SCAN": -0.48, "PBEsol": -0.79, "RPBE": -0.49}, {"member": "amorphous Ta₅₀C₂₅N₂₅", "note": "Its record has doubts on 2 of 6 places.", "r²SCAN": -0.21, "PBEsol": -0.43, "RPBE": -0.16}, {"member": "amorphous TaN", "r²SCAN": -0.37, "PBEsol": -0.63, "RPBE": -0.26}, {"member": "amorphous Ta₅₀N₃₂O₁₈", "r²SCAN": -0.86, "PBEsol": -0.88, "RPBE": -0.56}], "agreement": {"margin": 0.05, "all methods": {"on_each_member's_sign": {"agree": 4, "disagree": 0}, "on_each_pair's_order": {"agree": 6, "disagree": 0}}, "PBEsol against r²SCAN": {"on_each_member's_sign": {"agree": 4, "disagree": 0}, "on_each_pair's_order": {"agree": 6, "disagree": 0}, "mean_difference": -0.203, "mean_absolute_difference_as_percent_of_the_mean_size": 42.2, "mean_absolute_difference_in_changes_between_members_as_percent_of_their_mean_size": 44.2}, "RPBE against r²SCAN": {"on_each_member's_sign": {"agree": 4, "disagree": 0}, "on_each_pair's_order": {"agree": 6, "disagree": 0}, "mean_difference": 0.112, "mean_absolute_difference_as_percent_of_the_mean_size": 24.5, "mean_absolute_difference_in_changes_between_members_as_percent_of_their_mean_size": 48.1}}}, {"quantity": "the mean barrier of the lowest single hop that was found from where it came to rest, in eV", "methods_and_checks": ["Plane-wave PAW DFT, on paths that a learned potential proposed, in cells of 100 to 120 atoms that learned potentials quenched. The other methods are single points on them, and PBEsol's and RPBE's are scaled to their own volumes. This missed its check. It rests on three loose measurements of Cu's activation energy, with a mark of 25% on average. The last probably includes the energy of solution, and our mean top over the element is 58% under it. We found no value that we could use for amorphous Ta–N, Ta–Si–N, Ti–Si–N, W–N or a carbide. In 32 scored cases in metallic glasses the same barrier was on average 53% off, and too low in all. So these single hops' barriers and rates shouldn't be taken for those of long-range diffusion. No solution energy was checked. Sites differ, so in nitrides and carbides a case's mean solution energy has a standard error of about 0.24 eV (34% of its typical size), and its mean barrier one of 0.23 eV (18%). In other hosts those are 0.16 eV (26%) and 0.18 eV (16%)."], "members": [{"member": "amorphous TaC", "note": "Its record has doubts on 2 of 6 places.", "r²SCAN": 0.9, "PBEsol": 0.93, "RPBE": 0.87}, {"member": "amorphous Ta₅₀C₂₅N₂₅", "note": "Its record has doubts on 2 of 6 places.", "r²SCAN": 1.3, "PBEsol": 1.35, "RPBE": 1.19}, {"member": "amorphous TaN", "r²SCAN": 1.26, "PBEsol": 1.24, "RPBE": 1.23}, {"member": "amorphous Ta₅₀N₃₂O₁₈", "r²SCAN": 1.08, "PBEsol": 1.06, "RPBE": 1.09}], "agreement": {"margin": 0.05, "all methods": {"on_each_member's_sign": {"agree": 4, "disagree": 0}, "on_each_pair's_order": {"agree": 5, "disagree": 0, "too_close_to_tell": 1}}, "PBEsol against r²SCAN": {"on_each_member's_sign": {"agree": 4, "disagree": 0}, "on_each_pair's_order": {"agree": 5, "disagree": 0, "too_close_to_tell": 1}, "mean_difference": 0.01, "mean_absolute_difference_as_percent_of_the_mean_size": 2.6, "mean_absolute_difference_in_changes_between_members_as_percent_of_their_mean_size": 18.8}, "RPBE against r²SCAN": {"on_each_member's_sign": {"agree": 4, "disagree": 0}, "on_each_pair's_order": {"agree": 5, "disagree": 0, "too_close_to_tell": 1}, "mean_difference": -0.04, "mean_absolute_difference_as_percent_of_the_mean_size": 4.0, "mean_absolute_difference_in_changes_between_members_as_percent_of_their_mean_size": 26.1}}}, {"quantity": "the mean energy at that hop's top, against the guest's element, in eV", "methods_and_checks": ["Plane-wave PAW DFT, on paths that a learned potential proposed, in cells of 100 to 120 atoms that learned potentials quenched. The other methods are single points on them, and PBEsol's and RPBE's are scaled to their own volumes. This missed its check. It rests on three loose measurements of Cu's activation energy, with a mark of 25% on average. The last probably includes the energy of solution, and our mean top over the element is 58% under it. We found no value that we could use for amorphous Ta–N, Ta–Si–N, Ti–Si–N, W–N or a carbide. In 32 scored cases in metallic glasses the same barrier was on average 53% off, and too low in all. So these single hops' barriers and rates shouldn't be taken for those of long-range diffusion. No solution energy was checked. Sites differ, so in nitrides and carbides a case's mean solution energy has a standard error of about 0.24 eV (34% of its typical size), and its mean barrier one of 0.23 eV (18%). In other hosts those are 0.16 eV (26%) and 0.18 eV (16%)."], "members": [{"member": "amorphous TaC", "note": "Its record has doubts on 2 of 6 places.", "r²SCAN": 0.41, "PBEsol": 0.14, "RPBE": 0.37}, {"member": "amorphous Ta₅₀C₂₅N₂₅", "note": "Its record has doubts on 2 of 6 places.", "r²SCAN": 1.09, "PBEsol": 0.92, "RPBE": 1.02}, {"member": "amorphous TaN", "r²SCAN": 0.88, "PBEsol": 0.61, "RPBE": 0.98}, {"member": "amorphous Ta₅₀N₃₂O₁₈", "r²SCAN": 0.22, "PBEsol": 0.18, "RPBE": 0.53}], "agreement": {"margin": 0.05, "all methods": {"on_each_member's_sign": {"agree": 4, "disagree": 0}, "on_each_pair's_order": {"agree": 4, "disagree": 1, "too_close_to_tell": 1}}, "PBEsol against r²SCAN": {"on_each_member's_sign": {"agree": 4, "disagree": 0}, "on_each_pair's_order": {"agree": 5, "disagree": 0, "too_close_to_tell": 1}, "mean_difference": -0.188, "mean_absolute_difference_as_percent_of_the_mean_size": 28.8, "mean_absolute_difference_in_changes_between_members_as_percent_of_their_mean_size": 25.6}, "RPBE against r²SCAN": {"on_each_member's_sign": {"agree": 4, "disagree": 0}, "on_each_pair's_order": {"agree": 4, "disagree": 1, "too_close_to_tell": 1}, "mean_difference": 0.075, "mean_absolute_difference_as_percent_of_the_mean_size": 20.0, "mean_absolute_difference_in_changes_between_members_as_percent_of_their_mean_size": 41.6}}}]}